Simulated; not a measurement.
{"formula": "Hf5Co3", "space_group": "P6_3/mcm", "property": "relaxed structure and formation energy", "method": {"name": "r²SCAN", "program": "dft", "known_error": "On magnetic metals in our tests, it missed measured formation enthalpies by 0.08 eV per atom and volumes by 2% on average. Its competing phases and elements may have used any of our builds. Put on one zero, their energies agreed within 0.13 meV per atom in nine of ten, but about one magnetic run in fifty ended in another state."}, "notes": ["A learned potential took the relaxation's first steps, and DFT finished it. No distortion of lower symmetry was looked for, except any that an order of spins or orbitals brings, so the crystal may be unstable against one.", "The values with spin–orbit coupling rest on a further run, with no atom moved and the spins started along c. All the others leave it out.", "The hull is built from a list of measured and predicted phases of these elements, in the same method. Most of those were relaxed by a learned potential and then loosely by DFT, which in a few left the potential's cell as it was.", "In our tests the cohesive energies of 22 transition metals missed by 0.4 eV per atom on average, and a compound carries its elements' errors in proportion.", "The states at the Fermi level are averaged over about 0.1 eV.", "A label such as Hf1 counts that element's sites, in the structure's order.", "The formation energy is relative to hcp Hf and ferromagnetic fcc Co (lower in r²SCAN than its usual form).", "Our list of phases has no other structure of this formula, so none was compared.", "r²SCAN puts the magnetic metals Cr, Fe and Co too low in energy beside many of their compounds, so one that has been made can seem unstable, most of all where that element is among its competing phases. In our tests, the formation energies of CoSb, Co₂P, Zr₂Co, HfCo₂, FeGe, FeSi and Cr₃Si lay about 0.1 to 0.2 eV per atom above measured ones, but those of Pt's alloys with Cr or Fe (CrPt₃, FePt, FePt₃ and Fe₃Pt) lay about as far below."], "caution": "Some of these results are doubtful; see the notes after them.", "structure": {"cell": {"a": 7.569, "c": 5.516}, "sites": [["Hf", "4d", "1/3", "2/3", 0], ["Hf", "6g", 0.2432, 0, 0.25], ["Co", "6g", 0.5988, 0, 0.25]], "relaxed_in": "r²SCAN", "before_relaxation": {"source": "a guess, made by putting other elements into another crystal's structure, and relaxing or resizing it with learned potentials", "space_group": "P6_3/mcm", "cell": {"a": 7.547, "c": 5.486}, "sites": [["Hf", "4d", "1/3", "2/3", 0], ["Hf", "6g", 0.2417, 0, 0.25], ["Co", "6g", 0.599, 0, 0.25]]}}, "values": {"formation_energy_eV_per_atom": -0.177, "energy_above_hull_meV_per_atom": 132, "cohesive_energy_eV_per_atom": 5.93, "band_gap_eV": 0.0, "states_at_fermi_level_per_eV_per_atom": 0.77, "unenhanced_sommerfeld_coefficient_mJ_per_K2_per_mol_of_atoms": 1.81, "density_g_per_cm3": 12.98, "volume_Å3_per_atom": 17.1, "magnetic_order": "ferrimagnetic", "kind_of_order_is_decided_in_this_method": false, "net_moment_μB_per_formula_unit": 0.0, "formation_energy_with_spin_orbit_eV_per_atom": -0.186, "band_gap_with_spin_orbit_eV": 0.0, "states_at_fermi_level_with_spin_orbit_per_eV_per_atom": 0.77, "dimensions_of_bonding": 3, "is_polar": false, "nearest_neighbours_Å": {"Hf–Co": 2.65}, "neighbours": {"Hf1": "6 Co at 2.69 Å and 8 Hf (2 at 2.76 and 6 at 3.23 Å)", "Hf2": "5 Co (2 at 2.65, 1 at 2.69 and 2 at 3.01 Å) and 10 Hf (2 at 3.19, 4 at 3.23 and 4 at 3.32 Å)", "Co": "9 Hf (2 at 2.65, 5 at 2.69 and 2 at 3.01 Å) and 2 Co at 3.14 Å"}, "lowest_mixture_of_other_formulas": [{"formula": "HfCo", "space_group": "Pm-3m", "share_of_atoms": 0.75, "formation_energy_eV_per_atom": -0.412, "structure_is_from": "the Materials Project"}, {"formula": "Hf", "share_of_atoms": 0.25}], "energy_above_that_mixture_meV_per_atom": 132}, "notes_on_the_results": {"notes": ["The relaxed crystal is itself among the listed phases, one built by analogy with a form of Hf₅Ir₃.", "The magnetic order is undecided, since the lowest states are too close to rank with confidence. DFT often gives a metal weak moments that the real one lacks, so this one's may not be real.", "Spin–orbit coupling takes its largest spin moment from 0.28 to 0.12 μB."]}, "run_times": {"relaxation_and_ground_state": ["The learned potential PET-OMat, first guess at the structure, which DFT may not use (16 atoms): 8 s on 4 vCPUs (AMD EPYC).", "r²SCAN single point, 8 runs (16 atoms): from 37 s (216 k-points, light settings) to 2.7 min (189 k-points, spin-polarised, light settings) on 4 vCPUs (Intel Xeon), summing to 9.7 min.", "r²SCAN single point, 11 runs (spin-polarised): from 32 s (16 atoms, 189 k-points, light settings) to 3.1 min (16 atoms, 441 k-points) on 16 vCPUs (Intel Xeon), summing to 20 min.", "r²SCAN relaxation, 2 runs (16 atoms, 175 k-points): 14 s (4 steps) and 1.8 min (spin-polarised, 5 steps) on 16 vCPUs (Intel Xeon).", "r²SCAN single point with band energies (16 atoms, 441 k-points, bands at 203 k-points, spin-polarised): 2.6 min on 16 vCPUs (Intel Xeon).", "r²SCAN single point with density of states, 2 runs (16 atoms, 96 k-points, 768-point k-mesh for the density of states, spin-polarised): 55 to 79 s each on 16 vCPUs (Intel Xeon).", "r²SCAN+SOC single point with density of states (16 atoms, 96 k-points, 768-point k-mesh for the density of states): 7.7 min on 16 vCPUs (Intel Xeon).", "Together these used 9.8 vCPU-hours."]}}